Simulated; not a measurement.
{"material": "Pd₂In₃", "family": "compounds of solder joints and wire bonds", "design": {"compound": "Pd2In3", "pad": "Pd", "solder": "In"}, "formula": "Pd2In3", "started_from": "a structure of the plain compound from a list of calculated crystals, which a learned potential may have relaxed", "space_group_of_that_start": "P-3m1", "method": "r²SCAN, at 0 K, with the cell and atoms relaxed and without spin–orbit coupling", "check_against_measurements": {"summary": "For plain compounds the change of volume passed its check against diffraction, where differences between two missed by 1.6 percentage points (root mean square, 106 crystals), or 2.1 for those of Fe and Co (19). Differences in the heat missed calorimetry's by 11 kJ for each mole of atoms on 44 crystals, and by 9 on 8 of Fe and Co. Young's modulus was compared with measurements on 15, one of them calculated in another structure, while Fe₃Al, tried later, gave no value. The energy above rivals is unchecked.", "properties": {"change of volume": {"bar": "met", "least_change_taken_as_resolved": "2.2 percentage points"}, "heat of reaction": {"bar": "missed, with an error in a change of 11 kJ for each mole of atoms, against a bar of 8 and 27 for predicting no change", "least_change_taken_as_resolved": "11.1 kJ/mol of atoms"}, "Young's modulus": {"bar": "missed, with an error in a ratio of a factor of 1.33, against a bar of 1.22 and 1.58 for predicting no change", "least_change_taken_as_resolved": "34%"}}}, "warnings": "The compound is in the lowest of the ordered structures that were tried, which isn't always the one that is known, and it may form only when hot or under pressure. Most measured compounds of Cu, Ni, Fe and Co give out more heat than is calculated, so a positive heat needn't mean that one doesn't form. The rivals are the elements and a list of binary compounds, calculated in the same way, with no solid solutions or ternary compounds. Phonons aren't tested.", "volume_change_on_forming_from_the_solid_elements_percent": -8.15, "heat_of_formation_kJ_per_mole_of_atoms": -54.15, "energy_above_its_rivals_kJ_per_mole_of_atoms": -4.14, "rivals_lowest_mixture_by_shares_of_the_atoms": {"Pd3In7": 0.5, "PdIn": 0.5}, "largest_move_of_an_atom_on_relaxing_angstrom": 0.01, "largest_strain_of_the_cells_shape_percent": 0.0, "passes_the_test_of_stability": true, "test_of_stability": "On relaxing, no atom moves by over 0.6 Å and the cell's shape strains by at most 12%. The crystal also lies at most 5 kJ for each mole of atoms above its rivals, or, if the compound without additives already lies above its own rivals, at most 5 kJ more than that.", "volume_cubic_angstrom_per_atom": 19.961, "density_g_per_cm3": 9.272, "structure_before_relaxing": {"cell_angstrom": [[4.6239, 0.0, 0.0], [-2.312, 4.0045, 0.0], [0.0, 0.0, 5.6194]], "symbols": ["In", "In", "In", "Pd", "Pd"], "fractional_positions": [[0.0, 0.0, 0.0], [0.33333, 0.66667, 0.64402], [0.66667, 0.33333, 0.35598], [0.33333, 0.66667, 0.14871], [0.66667, 0.33333, 0.85129]]}, "structure_after_relaxing": {"cell_angstrom": [[4.5605, -0.0, 0.0], [-2.2803, 3.9495, 0.0], [0.0, 0.0, 5.5411]], "symbols": ["In", "In", "In", "Pd", "Pd"], "fractional_positions": [[0.0, 0.0, 0.0], [0.33333, 0.66667, 0.64519], [0.66667, 0.33333, 0.35481], [0.33333, 0.66667, 0.14962], [0.66667, 0.33333, 0.85038]]}, "hill_moduli_GPa": {"young": 116.7, "bulk": 106.0, "shear": 44.3}, "elastic_constants_in_the_relaxed_structures_axes_GPa": [[157.5, 81.0, 68.6, -1.6, -0.0, -0.0], [81.0, 157.5, 68.6, 1.6, -0.0, -0.0], [68.6, 68.6, 206.4, 0.0, -0.0, -0.0], [-1.6, 1.6, 0.0, 43.1, 0.0, -0.0], [-0.0, -0.0, -0.0, 0.0, 43.1, -1.6], [-0.0, -0.0, -0.0, -0.0, -1.6, 38.2]], "elasticity": "Voigt order xx, yy, zz, yz, xz, xy, with engineering shears, from stresses under strains of about 1% with the atoms relaxed. The moduli are Hill's means for random grains.", "run_times": ["r²SCAN relaxation of the cell, 2 runs (5 atoms): 35 to 128 s each on 4 vCPUs (AMD EPYC).", "r²SCAN relaxation in a strained cell, 4 runs (5 atoms): 95 to 178 s each on 16 vCPUs (AMD EPYC, Intel Xeon).", "r²SCAN relaxation in a strained cell, 2 runs (5 atoms): 82 to 84 s each on 4 vCPUs (AMD EPYC).", "r²SCAN bands in the DFT code (5 atoms): 11 s on 16 vCPUs (AMD EPYC)."]}